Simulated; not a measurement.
{"formula": "K2RhAgH6", "space_group": "P-3m1", "property": "band gap", "method": {"name": "HSE06, without phonons or spin–orbit coupling, but for the values that name the coupling", "program": "dft", "known_error": "In our tests on 13 compounds of Ru, Rh or Os without moments, to which it gave under 2.3 eV, HSE06's gap was always wider than the measured one, by 0.35 eV on average."}, "notes": ["If this gap lies between the filled and the empty d levels of Rh, excitations within that shell can absorb light far below it."], "structure": {"cell": {"a": 5.718, "c": 5.306}, "sites": [["K", "2d", "1/3", "2/3", 0.2126], ["Rh", "1a", 0, 0, 0], ["Ag", "1b", 0, 0, 0.5], ["H", "6i", 0.1385, 0.8615, 0.82]], "relaxed_in": "r²SCAN", "starting_structure": "a calculated one from the Alexandria database"}, "values": {"band_gap_eV": 3.17, "gap_type": "direct", "valence_top_at": "L", "conduction_bottom_at": "L", "least_direct_gap_eV": 3.17, "band_gap_with_spin_orbit_eV": 3.13}, "ground_state": {"method": "r²SCAN", "program": "dft", "energy_above_hull_meV_per_atom": 14, "band_gap_eV": 2.45, "magnetic_order": "none"}, "notes_on_the_results": {"notes": ["The gap with spin–orbit coupling is HSE06's, less the 0.04 eV that the coupling takes from the gap in r²SCAN on this structure."]}, "run_times": {"this_property": ["HSE06 single point with band energies (10 atoms, 80 k-points, bands at 4 k-points): 9 s on 16 vCPUs (AMD EPYC).", "r²SCAN+SOC single point with band energies (10 atoms, 80 k-points, with a search for the band edges over many further k-points): 6 s on 16 vCPUs (AMD EPYC).", "Together these used 4.0 vCPU-minutes.", "Of these, the runs added for a study of the band edges with spin–orbit coupling (methods run: r²SCAN+SOC) used 96 vCPU-seconds.", "A calculation may also rest on runs that weren't added for it."]}}